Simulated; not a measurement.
{"formula": "H2TeCl6", "space_group": "C2/c", "property": "refractive index and optical absorption", "method": {"name": "r²SCAN+rVV10 by independent particles, moved to HSE06's gap, without excitons, local fields, phonons or spin–orbit coupling", "program": "dft", "known_error": "In our tests on 54 crystals with direct gaps over 1.2 eV, it missed the refractive index measured below the gap by 3% on average, while Abbe numbers were about a quarter too high, and absorption near the edge was often only half the measured."}, "notes": ["Local fields would lower the index and the absorption most for light polarised perpendicular to its chains. If p, d or f levels of Te form a band edge, spin–orbit coupling mixes them, which can brighten a weak or forbidden transition, though not one that parity forbids, and can shrink the spread between polarisations.", "The onsets share the error of HSE06's gap. In our tests on 150 semiconductors to which it gave 1 to 4 eV, HSE06 missed the measured gap by 0.3 eV on average, and was up to about 1 eV too narrow in ionic ones.", "Coordinates of k are in the reciprocal axes of the conventional cell.", "The remaining notes are on the crystal's structure and ground state.", "The gap of a halide in r²SCAN+rVV10 is typically 25 to 35% too narrow, by our tests.", "With spin–orbit coupling a gap in r²SCAN+rVV10 is usually too narrow, so it needn't be nearer the real one than the gap without."], "caution": "Some of these results are doubtful; see the notes after them.", "values": {"refractive_index_at_long_wavelengths": 1.96, "electronic_permittivity": 3.86, "refractive_index_at_589_nm": 2.05, "refractive_index_at_589_nm_by_polarisation": {"along b": 2.01, "at 11° from a": 2.01, "at 22° from c": 2.14}, "birefringence_at_long_wavelengths": 0.109, "birefringence_at_589_nm": 0.132, "abbe_number": 14, "onset_of_direct_absorption_at_1_per_μm_eV": 3.8, "onset_above_band_gap_eV": 0.0, "onset_of_direct_absorption_at_10_per_μm_eV": 3.94, "direct_absorption_at_589_nm_per_μm": 0, "efficiency_of_an_ideal_solar_cell_0.5_μm_thick_by_direct_absorption_percent": 0.3}, "structure": {"cell": {"a": 12.496, "b": 11.356, "c": 6.318, "beta": 101.66}, "sites": [["H", "8f", 0.1257, 0.0197, 0.3056], ["Te", "4e", 0, 0.6082, 0.25], ["Cl", "8f", 0.115, 0.2521, 0.639], ["Cl", "8f", 0.1246, 0.4094, 0.1222], ["Cl", "8f", 0.1305, 0.0844, 0.1391]], "relaxed_in": "r²SCAN+rVV10", "starting_structure": "a calculated one from the Alexandria database"}, "ground_state": {"method": "r²SCAN+rVV10", "program": "dft", "energy_above_hull_meV_per_atom": 21, "magnetic_order": "none"}, "notes_on_the_results": {"notes": ["Every transition is moved up by 0.58 eV, which makes the least direct gap 3.80 eV, as in HSE06. That is also its band gap.", "The transition across r²SCAN+rVV10's least direct gap, at the zone-boundary point k = (1, 0, 0), is weak: its Kane energy 2|p|²/m is 0.93 eV, as a mean over polarisations. The first transition at that point whose mean Kane energy is 1 eV or more lies 0.25 eV higher.", "Some polarisation reaches 1 per μm at 3.80 eV, and at 3.90 eV all of them do, a spread of 0.11 eV. The first polarisation lies perpendicular to the bc plane and the last along b, 90° apart.", "Up to 11 eV, the mean ε₂, smoothed by 0.1 eV, has peaks of 5.4 at 4.3 eV, 5.9 at 5.0 eV, 5.6 at 6.3 eV and 3.2 at 8.9 eV.", "Spin–orbit coupling, which is left out, narrows the least direct gap by 0.27 eV, and may move the onsets by as much."]}, "run_times": {"this_property": ["HSE06 single point with band energies (18 atoms, 12 k-points, bands at 5 k-points): 11 s on 16 vCPUs (AMD EPYC).", "r²SCAN+rVV10 single point with independent-particle optics (18 atoms, 40 k-points, 20-point k-mesh for the optics, 141 bands, k·p interpolation between the k-points): 26 s on 4 vCPUs (AMD EPYC).", "r²SCAN+rVV10 single point with independent-particle optics (18 atoms, 40 k-points, 1 k-point for the optics, 36 empty bands): 28 s on 4 vCPUs (AMD EPYC).", "Together these used 6.5 vCPU-minutes."]}}